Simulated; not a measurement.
{"formula": "La6P2NTe3", "space_group": "C2/m", "property": "Bader charges", "method": {"name": "r²SCAN+rVV10, with Bader's analysis of the density", "program": "our DFT code", "known_error": "In our tests on over 100 crystals, our DFT code's and VASP's mean charges of an element differed by 0.01 e in the median, and by about 0.3 e at most, in perchlorates, where our DFT code's match a calculation with all the electrons."}, "notes": ["A Bader charge is not an oxidation state: in a salt it's usually smaller, and in an alloy it also counts how the atoms share the space.", "Our own script averages the atoms' charges, and gives any maximum of the density on a bond between two like atoms of a non-metal or metalloid to those atoms.", "Electrons between the atoms, as in an electride, count as an atom's unless the density has a maximum there.", "The values leave out spin–orbit coupling."], "structure": {"cell": {"a": 7.353, "b": 12.695, "c": 7.764, "beta": 108.44}, "sites": [["La", "4i", 0.2437, 0, 0.7884], ["La", "8j", 0.2235, 0.1556, 0.204], ["P", "4g", 0, 0.3343, 0], ["N", "2a", 0, 0, 0], ["Te", "2d", 0, 0.5, 0.5], ["Te", "4h", 0, 0.1745, 0.5]], "relaxed_in": "r²SCAN+rVV10", "starting_structure": "a calculated one from the Alexandria database"}, "values": {"mean_charges_e": {"La": 1.58, "P": -1.86, "N": -1.88, "Te": -1.3}, "mean_basin_volumes_Å3": {"La": 23.2, "P": 31.7, "N": 20.0, "Te": 40.4}}, "ground_state": {"method": "r²SCAN+rVV10", "program": "our DFT code", "energy_above_hull_meV_per_atom": 70, "magnetic_order": "none"}, "run_times": {"this_property": ["Our DFT code, r²SCAN+rVV10 single point with Bader charges (12 atoms, 256 k-points): 26 s on 16 vCPUs (AMD EPYC)."]}}